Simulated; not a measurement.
{"material": "amorphous Zr₆₉Nb₁₉La₁₂ oxide", "family": "amorphous high-κ oxides", "design": {"base": "Zr", "second": "La", "second_percent": 12, "third": "Nb", "third_percent": 19, "fourth": null, "fourth_percent": 0, "nitrogen": 0}, "nominal_atomic_percent": {"La": 3.95, "Nb": 6.26, "O": 67.05, "Zr": 22.73}, "method": "One cell of this glass, which learned potentials quenched from the melt and DFT then relaxed. One cell's values scatter about the glass's. Springs kept the hot anions from pairing. So fast a quench leaves more disorder than a real glass has, and the composition may really crystallise or unmix. VASP then calculated the cells in r²SCAN+rVV10 at one k-point, without spin. A cell counts as relaxed if no force is over 0.15 eV/Å. A learned potential proposes how the ions follow a strain or a field, and directions in which it slides are pinned. That can leave one cell's modulus a fifth too high. The moduli are Voigt's averages, an upper bound. Neighbours are counted within 1.32 times the cation's usual distance to its three nearest anions, and their means are over the cations. The mean bond length averages each kind of bond's median. The formation energy is from the elements' crystals and molecules, whose runs had their own cutoff and k-meshes, with no correction. The electrons' responses are plain r²SCAN's. The spectrum is of independent electrons on a finer mesh, with the empty bands raised by HSE06's shift. Tauc's line is fitted where α is 30,000 to 200,000 per cm, and no gap is given where it ends well below the cells' lowest transitions. The index is at 633 nm, from ε∞ in a finite field, with that spectrum's dispersion.", "check_against_measurements": {"summary": "Against measurements on dense films and bulk glasses of oxides and oxynitrides, this method's mean error, and its root-mean-square error in a change, were: density 1% low and 5% (45 cases); Young's modulus 18% low and 21% (29 cases); index 1% high and 3% (34 cases); dielectric constant κ 3% low and 37% (76 cases); Tauc gap 13% low and 23% (31 cases, and 1 with no value). Over amorphous materials of all sorts, they were 1% high and 2% for 50 bond lengths, and 1% high and 13% for 53 coordination numbers. No formation energy or thermal conductivity was compared.", "properties": {"density": {"bar": "met", "least_change_taken_as_resolved": "12%"}, "Young's modulus": {"bar": "missed, with an error in a change of 21% (23% among films), against a bar of 11% and 64% for predicting no change", "least_change_taken_as_resolved": "26%"}, "refractive index": {"bar": "missed, with an error in a change of 4.1% among films, against a bar of 3.5% and 19% for predicting no change", "least_change_taken_as_resolved": "7%"}, "dielectric constant κ": {"bar": "missed, with an error in a change of 37% (45% among films), against a bar of 15% and 90% for predicting no change", "least_change_taken_as_resolved": "57%"}, "Tauc gap": {"bar": "missed, with an error in a change of 23%, against a bar of 9% and 39% for predicting no change", "least_change_taken_as_resolved": "26%"}, "mean bond length": {"bar": "missed, with an error in a change of 2.7% among films, against a bar of 2% and 22% for predicting no change", "least_change_taken_as_resolved": "4%"}, "mean coordination number": {"bar": "missed, with an error in a change of 13% (15% among films), against a bar of 10% and 69% for predicting no change", "least_change_taken_as_resolved": "17%"}}}, "known_limit": "In the comparison with measurements, five of nine films with much La or Zr had a calculated κ of 1.6 to 1.8 times the measured one, though two of LaLuO₃ had a third too little. So a rise in κ that comes from adding either may not be real.", "atoms_in_the_cell": {"La": 4, "Nb": 6, "O": 67, "Zr": 23}, "density_g_per_cm3": 5.517, "youngs_modulus_gpa": 129.201, "mean_coordination": 6.485, "mean_bond_length_angstrom": 2.162, "formation_energy_ev_per_atom": -3.531, "bulk_modulus_gpa": 117.286, "shear_modulus_gpa": 49.073, "failures": [], "structure_from_the_learned_potential": {"cubic_cell_side_angstrom": 10.929, "positions_angstrom": {"La": [[7.665, 8.607, 1.866], [6.003, 7.66, 5.258], [4.466, 2.559, 1.743], [9.947, 9.88, 4.917]], "Nb": [[8.982, 5.46, 6.339], [1.393, 1.916, 4.229], [0.078, 8.186, 0.91], [4.132, 5.417, 7.997], [9.187, 5.113, 0.501], [8.838, 8.14, 8.006]], "O": [[0.693, 2.357, 8.581], [2.193, 6.433, 7.743], [6.533, 9.444, 0.085], [5.714, 4.12, 3.469], [7.476, 1.744, 9.582], [3.235, 4.998, 1.981], [7.963, 6.462, 0.676], [8.273, 4.419, 2.088], [10.871, 4.754, 7.161], [4.762, 10.678, 5.941], [3.204, 8.88, 2.463], [10.14, 8.04, 2.723], [4.394, 10.162, 9.867], [6.34, 10.614, 8.326], [7.098, 5.496, 5.844], [0.624, 8.062, 5.135], [9.739, 5.817, 4.688], [4.715, 6.125, 9.577], [10.911, 0.933, 5.489], [4.834, 2.058, 10.205], [2.768, 3.057, 3.563], [10.743, 4.238, 10.243], [0.208, 1.509, 2.743], [3.119, 3.945, 8.433], [8.866, 10.707, 2.771], [7.335, 7.995, 8.984], [7.891, 10.836, 5.41], [3.518, 8.14, 0.01], [6.071, 9.669, 3.501], [0.888, 10.04, 1.561], [10.734, 4.76, 2.013], [8.286, 4.1, 10.093], [9.547, 2.26, 0.949], [8.453, 7.837, 6.212], [1.385, 6.908, 1.836], [1.958, 2.54, 6.036], [10.304, 0.461, 10.106], [5.557, 7.098, 1.05], [7.951, 2.459, 3.91], [5.856, 4.216, 0.629], [10.824, 7.956, 8.393], [2.322, 2.859, 0.301], [4.745, 8.174, 7.904], [3.661, 1.216, 7.802], [3.743, 0.299, 1.735], [7.302, 6.954, 3.407], [4.733, 6.501, 3.442], [4.587, 3.632, 5.653], [2.068, 6.025, 4.571], [9.141, 6.159, 8.157], [6.333, 1.978, 6.485], [9.299, 1.86, 7.774], [1.999, 0.226, 9.828], [10.378, 6.668, 10.813], [1.149, 8.803, 10.353], [9.483, 9.995, 7.748], [3.743, 8.587, 5.053], [1.934, 5.762, 10.237], [5.149, 1.332, 3.937], [4.19, 6.129, 6.111], [2.627, 0.482, 4.557], [6.547, 0.99, 1.471], [8.726, 3.626, 6.14], [5.782, 4.375, 8.034], [10.928, 3.364, 4.5], [9.52, 9.289, 0.485], [2.081, 9.492, 7.442]], "Zr": [[5.361, 8.088, 9.95], [6.296, 3.527, 9.769], [3.61, 7.07, 1.737], [7.016, 0.645, 3.446], [9.651, 3.1, 2.921], [3.757, 4.897, 4.263], [6.686, 3.554, 5.282], [2.384, 7.611, 6.091], [0.482, 5.961, 8.837], [0.333, 6.608, 3.695], [2.801, 9.99, 0.483], [7.662, 0.689, 7.263], [4.088, 10.206, 3.718], [4.133, 10.07, 7.742], [10.835, 2.744, 6.656], [10.187, 0.267, 1.242], [6.466, 5.598, 2.181], [0.568, 9.949, 8.803], [4.03, 1.689, 5.876], [2.605, 2.165, 9.314], [1.55, 4.645, 0.794], [6.123, 0.368, 10.395], [9.725, 2.378, 9.725]]}}, "structure_relaxed_by_dft": {"cubic_cell_side_angstrom": 10.884, "positions_angstrom": {"La": [[7.611, 8.632, 1.873], [5.987, 7.7, 5.213], [4.443, 2.546, 1.751], [9.936, 9.809, 4.877]], "Nb": [[8.972, 5.488, 6.313], [1.354, 1.892, 4.217], [0.072, 8.185, 0.919], [4.173, 5.455, 7.924], [9.126, 5.121, 0.494], [8.834, 8.112, 7.961]], "O": [[0.7, 2.409, 8.573], [2.254, 6.35, 7.711], [6.616, 9.389, 10.864], [5.706, 4.145, 3.565], [7.416, 1.793, 9.507], [3.187, 4.936, 1.997], [7.936, 6.491, 0.661], [8.215, 4.433, 2.091], [10.858, 4.773, 7.105], [4.702, 10.549, 5.923], [3.168, 8.82, 2.352], [10.096, 8.03, 2.726], [4.421, 10.12, 9.883], [6.291, 10.561, 8.284], [7.103, 5.601, 5.847], [0.61, 8.008, 5.122], [9.681, 5.711, 4.607], [5.071, 5.899, 9.508], [10.842, 0.923, 5.483], [4.824, 2.097, 10.16], [2.755, 3.011, 3.589], [10.673, 4.244, 10.212], [0.177, 1.521, 2.73], [3.249, 3.948, 8.443], [8.804, 10.689, 2.786], [7.234, 7.943, 8.775], [7.838, 10.715, 5.403], [3.513, 8.018, 10.8], [6.018, 9.623, 3.491], [0.871, 10.01, 1.561], [10.665, 4.759, 2.033], [8.195, 4.134, 10.028], [9.464, 2.294, 0.962], [8.56, 7.816, 6.147], [1.368, 6.87, 1.818], [1.941, 2.479, 6.045], [10.281, 0.502, 10.08], [5.557, 7.102, 1.043], [7.885, 2.486, 3.98], [5.821, 4.213, 0.683], [10.834, 7.931, 8.334], [2.298, 2.819, 0.318], [4.586, 8.029, 7.921], [3.661, 1.191, 7.775], [3.707, 0.291, 1.696], [7.284, 6.96, 3.406], [4.695, 6.487, 3.384], [4.466, 3.592, 5.659], [2.025, 5.963, 4.594], [9.139, 6.152, 8.159], [6.27, 1.884, 6.395], [9.276, 1.832, 7.744], [2.022, 0.212, 9.74], [10.352, 6.651, 10.757], [1.156, 8.772, 10.314], [9.454, 9.973, 7.747], [3.674, 8.518, 4.934], [1.975, 5.705, 10.213], [5.053, 1.284, 3.895], [4.227, 6.114, 6.04], [2.551, 0.423, 4.517], [6.533, 0.944, 1.5], [8.635, 3.658, 6.221], [5.828, 4.289, 7.751], [10.865, 3.339, 4.517], [9.469, 9.269, 0.47], [2.089, 9.447, 7.383]], "Zr": [[5.416, 7.984, 9.939], [6.187, 3.655, 9.685], [3.579, 7.002, 1.678], [6.979, 0.664, 3.547], [9.541, 3.112, 2.955], [3.711, 4.876, 4.241], [6.568, 3.645, 5.46], [2.378, 7.602, 6.077], [0.51, 5.933, 8.811], [0.323, 6.551, 3.666], [2.814, 9.902, 0.43], [7.628, 0.68, 7.245], [4.028, 10.153, 3.641], [4.144, 10.022, 7.769], [10.796, 2.739, 6.649], [10.131, 0.298, 1.243], [6.433, 5.581, 2.214], [0.581, 9.923, 8.737], [3.981, 1.633, 5.83], [2.613, 2.174, 9.276], [1.507, 4.591, 0.807], [6.128, 0.409, 10.385], [9.637, 2.394, 9.693]]}}, "run_times": ["melt and quench on the learned potential PET-MAD-S 1.6 (with VASP's single points, to correct its pressure), 6 runs (97 to 100 atoms): 6,602 to 10,193 s each on 4 vCPUs (AMD EPYC).", "r²SCAN+rVV10 relaxation in VASP, 6 runs (97 to 100 atoms): 520 to 1,625 s each on 16 vCPUs (AMD EPYC, Intel Xeon).", "r²SCAN response to a field in VASP, 4 runs (97 to 100 atoms): 2,770 to 4,589 s each on 16 vCPUs (AMD EPYC).", "r²SCAN+rVV10 force constants in VASP, 4 runs (97 to 100 atoms): 830 to 1,659 s each on 16 vCPUs (AMD EPYC).", "r²SCAN+rVV10 elastic constants in VASP, 5 runs (97 to 100 atoms): 894 to 1,546 s each on 16 vCPUs (AMD EPYC, Intel Xeon).", "HSE06 levels in VASP, 4 runs (97 to 100 atoms): 388 to 1,054 s each on 16 vCPUs (AMD EPYC).", "r²SCAN optical spectrum in VASP, 4 runs (97 to 100 atoms): 786 to 2,616 s each on 16 vCPUs (AMD EPYC).", "r²SCAN+rVV10 elastic constants in VASP, with no result: 1,371 s on 16 vCPUs (AMD EPYC)."]}